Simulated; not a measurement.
{"formula": "SrRh6Sb4", "space_group": "P-6m2", "property": "orbital make-up of the electronic states", "method": {"name": "r²SCAN, with Löwdin's projections of the states", "program": "our DFT code", "known_error": "In our tests on 61 crystals, our DFT code and VASP agreed within 0.05 eV on a centre and 1 point on a share nine times in ten, but another choice of orbitals often changes a share by 10 to 60% of itself, and typically moves a centre by 0.1 eV, or by 0.3 for an early metal's d and 0.7 for a metal's p."}, "notes": ["Our DFT code projects the states on free atoms' orbitals, made orthogonal by Löwdin's method, and our own script averages over energy, so counts and shares are approximate.", "A shell's centre is the mean energy of the middle 80% of its filled states, over all its element's atoms, and its marks are the means around their 10% and 90% points. Its count includes its share of the bonds, so a formally empty shell has one too.", "Energies are from the Fermi level, and states are counted down to −12 eV, or −17 for Sb 5s and Sb 5p. A shell may have gaps between its marks, so its centre is a mean and needn't be a level. Weight in a distant band can pull a mark far out, and the centre too.", "Densities of states are of both spins, and are converged to about 5%, except beside narrow peaks and in dips. Those at the Fermi level are averaged over about 0.1 eV, so beside a steep edge they take in its tail.", "The rest of the states lies in shells that aren't named, such as most elements' outer s, or in no orbital, as between the atoms. Most metals' empty p shells aren't projected on, so their neighbours' counts and shares take in part of that weight.", "The empty d shell of Sr is projected on for the shares, and not for the counts.", "The d shell of Sr is wide enough to take in part of the neighbours' states, so its weight at the Fermi level can be too high.", "These states are calculated without spin–orbit coupling, which would split Sb 5p."], "structure": {"cell": {"a": 7.605, "c": 4.048}, "sites": [["Sr", "1a", 0, 0, 0], ["Rh", "3j", 0.5355, 0.4645, 0], ["Rh", "3k", 0.2037, 0.7963, 0.5], ["Sb", "1c", "1/3", "2/3", 0], ["Sb", "3k", 0.8088, 0.1912, 0.5]], "relaxed_in": "r²SCAN", "starting_structure": "a calculated one, made by putting other elements into a structure from the Materials Project or the Crystallography Open Database and relaxing it with the learned potential PET-OMat"}, "values": {"filled_shells": {"Rh 4d": {"electrons_per_atom": 8.5, "centre_eV": -2.59, "lower_mark_eV": -4.9, "upper_mark_eV": -1.1}, "Sb 5s": {"electrons_per_atom": 1.5, "centre_eV": -10.47, "lower_mark_eV": -11.7, "upper_mark_eV": -5.8}, "Sb 5p": {"electrons_per_atom": 3.3, "centre_eV": -4.37, "lower_mark_eV": -6.1, "upper_mark_eV": -1.5}}, "states_at_the_fermi_level_per_eV_per_atom": 0.53, "mean_states_per_eV_per_atom_in_ranges_from_the_fermi_level": {"−1.5 to 0 eV": 0.7, "−0.3 to 0 eV": 0.5, "0 to 0.3 eV": 0.44, "0 to 1.5 eV": 0.44}, "shares_at_the_fermi_level_percent": {"Rh 4d": 68, "Sb 5p": 21, "Sr 4d": 4, "Sb 5s": 2, "the rest": 5}, "states_at_the_fermi_level_per_eV_per_atom_of_its_element": {"Sr 4d": 0.26, "Rh 4d": 0.66, "Sb 5s": 0.027, "Sb 5p": 0.3}}, "ground_state": {"method": "r²SCAN", "program": "our DFT code", "energy_above_hull_meV_per_atom": 0, "magnetic_order": "none"}, "notes_on_the_results": {"notes": ["Within 1.5 eV of the Fermi level the density of states, per eV and atom and averaged over about 0.1 eV, is highest (1.89) at the lower end of that range. Within 1.5 eV of the Fermi level it is lowest (0.30) at +0.60 eV."]}, "run_times": {"this_property": ["Our DFT code, r²SCAN single point with density of states, 2 runs (11 atoms, 324 k-points, 1,600-point k-mesh for the density of states): 34 to 38 s each on 16 vCPUs (AMD EPYC).", "Of these, the runs added for the analysis of the shells (methods run: r²SCAN) used 10 vCPU-minutes.", "Of these, the runs added for the analysis of the Fermi level (methods run: r²SCAN) used 9.1 vCPU-minutes.", "A calculation may also rest on runs that weren't added for it."]}}